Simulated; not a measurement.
{"formula": "TaNiRuPd", "space_group": "Pmmm", "property": "Bader charges", "method": {"name": "r²SCAN, with Bader's analysis of the density", "program": "our DFT code", "known_error": "In our tests on over 100 crystals, our DFT code's and VASP's mean charges of an element differed by 0.01 e in the median, and by about 0.3 e at most, in perchlorates, where our DFT code's match a calculation with all the electrons."}, "notes": ["A Bader charge is not an oxidation state: in a salt it's usually smaller, and in an alloy it also counts how the atoms share the space.", "Our own script averages the atoms' charges, and gives any maximum of the density on a bond between two like atoms of a non-metal or metalloid to those atoms.", "Electrons between the atoms, as in an electride, count as an atom's unless the density has a maximum there.", "The values leave out spin–orbit coupling."], "caution": "The crystal's structure or ground state is in some doubt; see the notes after the results.", "values": {"mean_charges_e": {"Ta": 1.45, "Ni": -0.19, "Ru": -0.57, "Pd": -0.68}, "mean_basin_volumes_Å3": {"Ta": 12.6, "Ni": 11.7, "Ru": 15.8, "Pd": 15.6}}, "structure": {"cell": {"a": 3.718, "b": 3.735, "c": 4.015}, "sites": [["Ta", "1a", 0, 0, 0], ["Ni", "1g", 0, 0.5, 0.5], ["Ru", "1f", 0.5, 0.5, 0], ["Pd", "1d", 0.5, 0, 0.5]], "relaxed_in": "r²SCAN", "starting_structure": "a calculated one from the Alexandria database"}, "ground_state": {"method": "r²SCAN", "program": "our DFT code", "energy_above_hull_meV_per_atom": 47, "magnetic_order": "ferromagnetic"}, "notes_on_the_results": {"notes": ["The remaining notes are on the crystal's structure and ground state.", "DFT often gives a metal weak moments that the real one lacks, so this one's may not be real."]}, "run_times": {"this_property": ["Our DFT code, r²SCAN single point with Bader charges (4 atoms, 4,050 k-points, spin-polarised): 38 s on 16 vCPUs (AMD EPYC)."]}}